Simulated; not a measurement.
{"formula": "Pd9AlSn2", "space_group": "P4/mmm", "property": "electric field gradients and quadrupole couplings", "method": {"name": "r²SCAN", "program": "our DFT code", "known_error": "In our tests on 74 crystals, 83 quadrupole couplings of various elements lay typically 10% from the measured ones, and within 25% four times in five, though small ones can be far off."}, "notes": ["The gradients are for atoms at rest. Vzz is the tensor's principal value of largest size. A coupling is the size of eQVzz/h, for the isotope's tabulated quadrupole moment Q (Stone, IAEA, INDC(NDS)-0833, 2021). A site's number counts its element's sites in the structure's order.", "Spin–orbit coupling is left out, which can move the gradients at and beside Sn. In our tests it moved some heavy elements' by next to nothing, and Bi's in Bi₂Se₃ by over half."], "caution": "Some of these results are doubtful; see the notes after them.", "values": {"sites": {"Pd1": {"Vzz_1e21_V_per_m2": -5.31, "asymmetry": 0.0, "isotope": "105Pd", "quadrupole_coupling_size_MHz": 84.8, "highest_NQR_line_MHz": 25.4}, "Pd2": {"Vzz_1e21_V_per_m2": -8.01, "asymmetry": 0.1, "isotope": "105Pd", "quadrupole_coupling_size_MHz": 128, "highest_NQR_line_MHz": 38.3}, "Pd3": {"Vzz_1e21_V_per_m2": -7.6, "asymmetry": 0.0, "isotope": "105Pd", "quadrupole_coupling_size_MHz": 121, "highest_NQR_line_MHz": 36.4}, "Pd4": {"Vzz_1e21_V_per_m2": -6.7, "asymmetry": 0.03, "isotope": "105Pd", "quadrupole_coupling_size_MHz": 107, "highest_NQR_line_MHz": 32.1}, "Al": {"Vzz_1e21_V_per_m2": -0.07, "asymmetry": 0.0, "Vzz_axis": "along c", "isotope": "27Al", "quadrupole_coupling_size_MHz": 0.245, "highest_NQR_line_MHz": 0.073}, "Sn": {"Vzz_1e21_V_per_m2": 0.78, "asymmetry": 0.0}}}, "structure": {"cell": {"a": 3.967, "c": 11.836}, "sites": [["Pd", "1a", 0, 0, 0], ["Pd", "2e", 0, 0.5, 0.5], ["Pd", "2g", 0, 0, 0.3299], ["Pd", "4i", 0, 0.5, 0.158], ["Al", "1c", 0.5, 0.5, 0], ["Sn", "2h", 0.5, 0.5, 0.3282]], "relaxed_in": "r²SCAN", "starting_structure": "a calculated one from the Alexandria database"}, "ground_state": {"method": "r²SCAN", "program": "our DFT code", "energy_above_hull_meV_per_atom": 23, "magnetic_order": "none"}, "notes_on_the_results": {"notes": ["By Löwdin's projections, Al's p orbital along the axis of Vzz holds 0.67 electrons, and the two across it 0.67 each on average. These counts move charge from anions to cations, so they compare only between sites with like neighbours, and to about 0.03 electron. In our tests an imbalance of under 0.2 electron followed the gradient poorly.", "The gradient at Pd1, Pd2, Pd3 and Pd4 is what is left of large parts that cancel. In our repeats of gradients over 0.3 × 10²¹ V/m² that passed our other checks, our DFT code's and VASP's sizes differed by over a quarter at 3 of 36 sites of Pd and 12 of 55 of Pt.", "At Pd1, Pd2, Pd3, Pd4 and Sn, a coarser mesh of k-points may change the gradient by up to a quarter, or by 0.04 × 10²¹ V/m² where it is small."]}, "run_times": {"this_property": ["Our DFT code, r²SCAN single point with electric field gradients (12 atoms, 1,014 k-points): 14 s on 16 vCPUs (AMD EPYC).", "Our DFT code, r²SCAN single point with electric field gradients (12 atoms, 486 k-points): 30 s on 4 vCPUs (Intel Xeon).", "Our DFT code, r²SCAN single point (12 atoms, 486 k-points): 33 s on 4 vCPUs (AMD EPYC).", "Together these used 7.9 vCPU-minutes."]}}